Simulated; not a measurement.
{"what": "the Si 2p and O 1s XPS lines at a defect", "defect": "a dangling bond on Si, backed by three O", "place": "4.3 Å into the amorphous SiO₂ from interface 2, Si(110) under SiO₂", "stack": "SiO₂ on Si(110)", "series": ["XPS lines: the dangling bonds of one stack, in a stack of SiO₂ on Si(110)", "XPS lines: the dangling bond left at site 127 in a stack of SiO₂ on Si(110), and in stacks of the same bonding, by the channel's share of Ge"], "model": "The clean cell has 231 atoms and is 10.9 × 11.5 Å in the plane. It repeats 19 Å of Si and 12 Å of amorphous SiO₂, with no vacuum. In the plane the Si has r²SCAN's lattice constant (a = 5.444 Å). The film is one small, fully bonded network of about 2.3 g/cm³, which stands in for the glass. The channel's atoms with one, two and three bonds to O number 10, 1 and 0 at interface 1, and 10, 0 and 0 at interface 2. The cell is one of 48 networks that were annealed by switching bonds under a model of springs, with six H atoms on chosen sorts of site. The learned potential PET-MAD relaxed the lowest, and r²SCAN chose among eight for a low energy, a clean gap, a small field in the channel and a usual density. The cell was aged until 47 anneals and pushes with PET-MAD proposed nothing that r²SCAN put 0.01 eV lower. r²SCAN then relaxed its atoms and its period. A real interface has many local structures, and this is only one.", "method": "XPS binding energies by ΔSCF in VASP 6.6.1, with plane waves to 420 eV and PAW potentials, in the screened hybrid HSE06, the meta-GGA r²SCAN and the GGA PBEsol, each self-consistent. A binding energy is the total energy with one core electron taken from one atom, less the ground state's, with the atoms held. The valence electrons relax about the hole. The hole is spherical and has no spin, and the other core electrons are frozen, so there are no multiplets, spin–orbit splittings, satellites or widths. The structures were relaxed beforehand in our DFT code's HSE06. The runs have the one k-point (¼, ¼, ¼). The electron leaves the cell, and the hole's periodic images are removed by this study's own solution of Komsa and Pasquarello's model, with the layers' calculated optical permittivities. That leaves a lone hole at its nearest interface, with the thick layer on each side going on for ever, and with any layer of under 8.5 Å between them as it is. No layer has free carriers. The defect has the lowest form that a search found near its site, from starts that were built by rule or proposed by learned potentials. It's named as it was built, and its bonds show what it became. Only a few of the added and near atoms have a hole. Most near ones were picked for a bond to an added atom or for the largest change of their potential in our DFT code, so they aren't typical. Each charge has the spin that a search for lower electronic states found in our DFT code, and keeps it with the hole. Of the charges that stayed at the defect, those given are up to three that HSE06 has lowest as the Fermi level crosses the gap of Si, with the one at its top, and the neutral one of a bare O vacancy. None under −4 was tried, and those over +4 only for some impurities and added protons. The defect's own images are removed by that model too, with static permittivities, and its cell is lined up with the clean stack at the far atoms. The PAW files are H, O and Si_GW. VASP's warning from BRMIX comes once, as a charged cell's run starts from neutral atoms' densities, and is harmless there. Where mixing didn't settle, a run went on by direct minimisation, and any error from FEXCP is that first try's.", "known_errors": "Against measurements, this study's HSE06 values (r²SCAN's at metals) were off on average by 0.32 eV (28.4%) in 55 shifts of atoms at interfaces or defects (with the right sign in 50 of the 51 of 0.3 eV or more), 0.33 eV (12.1%) in 16 shifts between layers (with the right sign in 16 of the 16 of 0.3 eV or more) and 0.42 eV (42% of a typical shift of 1 eV) in 38 lines counted from another element's or from a metal's Fermi level. Our marks are 25% with nine right signs in ten for each of the first two groups, and 0.5 eV for the third. By those, the first misses. Without GeO₂'s values, whose miss led us to change Ge's PAW file, the first group was 0.29 eV (26.6%) off, and the first misses. 49 more measured values have no calculated one. A measured peak's assignment to a bonding is itself often inferred, and some were measured on another shell, as Ga's and Ge's 3d. Of the shifts in the first two groups, Si's 36 were 0.20 eV (10.8%) off; O's 12 were 0.50 eV (32.1%) off. As a test of the frozen core, HSE06's shifts between gas molecules were set against all-electron ΔSCF in PySCF: Si 2p was, on average over 5 shifts, 0.26 eV (12%) too large; O 1s was, on average over 15 shifts, 0.02 eV (1%) off. In r²SCAN, a cell of twice the area moved six shifts in three clean stacks by up to 0.04 eV (4% of a shift of 1 eV), and a 4 × 4 mesh of k-points by up to 0.01. A shift between two layers includes this model's interface dipole. Its error can only be judged from the band offsets, which have the functional's own error too. In our DFT code's HSE06 its barrier for holes from Si into amorphous SiO₂, as a mean over its interfaces, is 0.91 eV (20%) under the median of 4 laboratories' measurements. Over this study's defects the size checks average 0.02, 0.03 and 0.07 eV at charges 0, ±1 and ±2 (about 9, 3 and 6% of the initial-state changes), though far-reaching forms have none. At ±3 and ±4, where few have one, the correction for the defect's images averages 0.4 eV (25%). No higher charge has one, so those are the least sure. ", "notes": ["With the defect in charge +1, Si126 lies 1.8 Å from its own site in the clean stack.", "The Fermi levels given are this cell's. With the changes of HSE06's energies in a cell of twice the area, another charge is the lowest over 10% of the gap.", "An unpaired electron splits the lines of the atoms that it lies on, and the values are of the mean.", "A hole and its periodic images can pull an empty level under the filled ones, and the lowest state then has electrons in that level, which sudden photoemission need not put there. Where that happened or was likely, or the run didn't settle, the value is instead that of the state which direct minimisation reaches from the ground state's orbitals, with no empty bands, of which VASP warns. That is so in r²SCAN for Si126 in charge +1 and Si133 in charge +1.", "No value is given where the hole pulls an empty level under the filled ones, and draws electrons into it, which sudden photoemission need not do. That is so in PBEsol for Si126 in charge +1 and Si133 in charge +1, and in r²SCAN and PBEsol for Si126 in charge 0.", "No value is given where the far atoms' levels don't move as a lone hole would move them, so that its images can't be removed. That is so in PBEsol for O168 in charge +1.", "No value is given where it wasn't run, as r²SCAN's hole had drawn electrons into an empty level. That is so in HSE06 for Si126 in charge 0."], "conventions": "A shift is positive where the binding energy is higher, and counts from a layer's mean line in the clean stack: Si 2p from that of the Si and O 1s from that of the amorphous SiO₂. A mean line is that of the layer's regular inner atoms, with their mean initial state and the mean screening of up to three of them. A shift's initial-state part is that of the core's Kohn–Sham level in the ground state, and its final-state part is the rest, which comes from how the hole is screened. Each binding energy is calculated as a difference from the same line in a gas, and put on an absolute scale by the measured Si 2p at 107.3 eV in SiH₄ (as given in Ozaki, arXiv:1607.05544, 2016) and O 1s at 539.9 eV in H₂O (as given in Huang, J. Chem. Theory Comput., 20, 7990, 2024). A shift uses no measured value. The valence edge of Si is its bulk's, at the layer's middle in the clean stack, in each functional's own bands, and a crystal's includes spin–orbit coupling. Its distance from this cell's last filled level is our DFT code's, with r²SCAN's for PBEsol. A measurement from the Fermi level is higher by that level's height over the edge. An IAO charge is an atom's charge in our DFT code's intrinsic atomic orbitals, in HSE06, without the hole. Atoms keep their numbers in the clean stack. A depth counts from the plane that divides two layers, which an interface's own atoms can lie on either side of. Both interfaces are Si(110) under SiO₂. Added atoms follow the last. A change is an atom's binding energy with the defect, less its own in the clean stack. Places in Å count from the defect's centre, with z across the layers. A size check is what a cell of twice the area, relaxed again, would add to a line's initial-state part, going by the potential at that atom in our DFT code's HSE06. The values don't include it.", "mean_lines_of_the_clean_stack": [{"line": "Si 2p", "layer": "Si", "inner_atoms": 72, "of_which_a_hole_counts_in_the_mean": 1, "shift_eV": "the zero", "Si 2p binding energy from the valence edge of Si, eV": {"HSE06": 99.14, "r²SCAN": 99.28, "PBEsol": 99.59}, "standard_deviation_of_their_initial_state_shifts_in_PBEsol_eV": 0.04, "slope_of_the_layer's_initial_state_shifts_along_z_in_PBEsol_eV_per_nm": 0.02, "part of the line that is screening by the other layers, in the continuum model, eV": 0.02}, {"line": "Si 2p", "layer": "amorphous SiO₂", "inner_atoms": 17, "of_which_a_hole_counts_in_the_mean": 3, "shift_eV": {"HSE06": 3.9, "r²SCAN": 4.02, "PBEsol": 3.65}, "Si 2p binding energy from the valence edge of Si, eV": {"HSE06": 103.04, "r²SCAN": 103.3, "PBEsol": 103.24}, "standard_deviation_of_their_initial_state_shifts_in_PBEsol_eV": 0.13, "slope_of_the_layer's_initial_state_shifts_along_z_in_PBEsol_eV_per_nm": 0.04, "part of the line that is screening by the other layers, in the continuum model, eV": -0.26}, {"line": "O 1s", "layer": "amorphous SiO₂", "inner_atoms": 34, "of_which_a_hole_counts_in_the_mean": 3, "shift_eV": "the zero", "O 1s binding energy from the valence edge of Si, eV": {"HSE06": 532.06, "r²SCAN": 532.38, "PBEsol": 532.55}, "standard_deviation_of_their_initial_state_shifts_in_PBEsol_eV": 0.11, "slope_of_the_layer's_initial_state_shifts_along_z_in_PBEsol_eV_per_nm": 0.04, "part of the line that is screening by the other layers, in the continuum model, eV": -0.22}], "the_same_atoms_in_the_clean_stack": [{"atom": "Si126", "place": "4.3 Å into the amorphous SiO₂ from interface 2", "bonds_angstrom": {"H127": 1.462, "O208": 1.598, "O172": 1.614, "O204": 1.63}, "iao_charge": 1.58, "Si 2p shift, eV": {"HSE06": 3.1, "r²SCAN": 3.22, "PBEsol": 2.89}, "parts_of_PBEsol's_shift_eV": {"initial_state": 0.63, "final_state": 2.26}}, {"atom": "O168", "place": "3.6 Å into the amorphous SiO₂ from interface 2", "bonds_angstrom": {"Si153": 1.61, "Si133": 1.613}, "bond_angles_degrees": [142], "iao_charge": -0.91, "O 1s shift, eV": {"HSE06": -0.14, "r²SCAN": -0.14, "PBEsol": -0.14}, "parts_of_PBEsol's_shift_eV": {"initial_state": -0.02, "final_state": -0.12}}, {"atom": "Si133", "place": "5.0 Å into the amorphous SiO₂ from interface 2", "bonds_angstrom": {"O168": 1.613, "O214": 1.615, "O224": 1.622, "O225": 1.634}, "iao_charge": 1.84, "Si 2p shift, eV": {"HSE06": 3.96, "r²SCAN": 4.08, "PBEsol": 3.69}, "parts_of_PBEsol's_shift_eV": {"initial_state": 1.44, "final_state": 2.25}}], "with_the_defect": [{"charge": "+1", "net_spin_moment_mu_B": 0, "Fermi levels at which our DFT code's HSE06 has it lowest of the charges that stayed at the defect, in eV over the valence edge of Si where that layer comes nearest, in a gap of 1.13 eV": [0.0, 0.84], "place": "4.0 Å into the amorphous SiO₂ from interface 2", "new_bonds_angstrom": {"Si126–O168": 1.81}, "atoms_with_a_hole": [{"atom": "Si126", "which": "0.0 Å from the defect's centre", "place": "4.0 Å into the amorphous SiO₂ from interface 2", "bonds_angstrom": {"O208": 1.567, "O204": 1.585, "O172": 1.592, "O168": 1.815}, "iao_charge": 1.84, "Si 2p shift, eV": {"HSE06": 5.21, "r²SCAN": 5.31}, "change_eV": {"HSE06": 2.12, "r²SCAN": 2.09}, "size_check_eV": 0.04}, {"atom": "O168", "which": "1.8 Å from the defect's centre", "place": "3.7 Å into the amorphous SiO₂ from interface 2", "bonds_angstrom": {"Si153": 1.77, "Si133": 1.812, "Si126": 1.815}, "bond_angles_degrees": [118, 118, 124], "iao_charge": -0.83, "O 1s shift, eV": {"HSE06": 2.7, "r²SCAN": 2.64}, "change_eV": {"HSE06": 2.84, "r²SCAN": 2.78}, "size_check_eV": 0.04}, {"atom": "Si133", "which": "3.1 Å from the defect's centre", "place": "5.0 Å into the amorphous SiO₂ from interface 2", "bonds_angstrom": {"O214": 1.59, "O224": 1.601, "O225": 1.602, "O168": 1.812}, "iao_charge": 1.83, "Si 2p shift, eV": {"HSE06": 5.44, "r²SCAN": 5.55}, "change_eV": {"HSE06": 1.48, "r²SCAN": 1.47}, "size_check_eV": 0.08}], "near_atoms_angstrom": {"Si126": [0.0, 0.0, 0.0], "O208": [-1.55, 0.16, -0.15], "O204": [0.7, 0.33, -1.38], "O172": [0.41, 0.97, 1.19], "O168": [0.54, -1.71, 0.3], "Si139": [0.09, 0.41, -2.9], "Si143": [1.81, 1.34, 1.91], "Si153": [0.01, -2.5, 1.79], "O217": [-1.48, -1.95, 1.88], "O199": [2.69, 0.04, 1.55], "Si133": [1.48, -2.54, -1.0], "Si147": [-3.13, -0.06, 0.07], "O224": [0.56, -2.3, -2.29], "O210": [-1.34, -0.36, -3.0], "O225": [2.9, -1.81, -0.95], "O203": [-3.37, -1.54, -0.48], "O169": [-3.39, -0.13, 1.67]}, "PBEsol's initial-state changes of the near atoms' lines, with no hole, eV": {"Si126 2p": 2.06, "O208 1s": 0.94, "O204 1s": 1.12, "O172 1s": 1.05, "O168 1s": 3.14, "Si139 2p": 0.81, "Si143 2p": 0.65, "Si153 2p": 1.32, "O217 1s": 0.9, "O199 1s": 0.48, "Si133 2p": 1.48, "Si147 2p": 0.56, "O224 1s": 0.99, "O210 1s": 0.69, "O225 1s": 0.79, "O203 1s": 0.33, "O169 1s": 0.54}}, {"charge": "0", "net_spin_moment_mu_B": 1, "hirshfeld_spins_in_dft's_HSE06": {"Si126": 0.69}, "Fermi levels at which our DFT code's HSE06 has it lowest of the charges that stayed at the defect, in eV over the valence edge of Si where that layer comes nearest, in a gap of 1.13 eV": [0.85, 1.13], "place": "4.3 Å into the amorphous SiO₂ from interface 2", "atoms_with_a_hole": [{"atom": "Si126", "which": "0.0 Å from the defect's centre", "place": "4.3 Å into the amorphous SiO₂ from interface 2", "bonds_angstrom": {"O208": 1.603, "O172": 1.621, "O204": 1.638}, "bond_angles_degrees": [106, 107, 110], "iao_charge": 1.41, "size_check_eV": 0.0}, {"atom": "O168", "which": "4.1 Å from the defect's centre", "place": "3.6 Å into the amorphous SiO₂ from interface 2", "bonds_angstrom": {"Si153": 1.61, "Si133": 1.613}, "bond_angles_degrees": [142], "iao_charge": -0.91, "O 1s shift, eV": {"HSE06": -0.14, "r²SCAN": -0.14, "PBEsol": -0.14}, "parts_of_PBEsol's_shift_eV": {"initial_state": -0.02, "final_state": -0.12}, "change_eV": {"HSE06": 0.0, "r²SCAN": 0.0, "PBEsol": 0.0}, "parts_of_PBEsol's_change_eV": {"initial_state": 0.0, "final_state": 0.0}, "size_check_eV": 0.0}, {"atom": "Si133", "which": "4.9 Å from the defect's centre", "place": "5.0 Å into the amorphous SiO₂ from interface 2", "bonds_angstrom": {"O168": 1.613, "O214": 1.615, "O224": 1.622, "O225": 1.634}, "iao_charge": 1.84, "Si 2p shift, eV": {"HSE06": 3.96, "r²SCAN": 4.08, "PBEsol": 3.69}, "parts_of_PBEsol's_shift_eV": {"initial_state": 1.44, "final_state": 2.25}, "change_eV": {"HSE06": 0.0, "r²SCAN": 0.0, "PBEsol": 0.0}, "parts_of_PBEsol's_change_eV": {"initial_state": 0.0, "final_state": 0.0}, "size_check_eV": 0.0}], "near_atoms_angstrom": {"Si126": [0.0, 0.0, 0.0], "O208": [-1.46, -0.63, 0.19], "O172": [0.7, -0.02, 1.46], "O204": [0.82, -0.98, -1.02], "Si139": [0.44, -1.19, -2.58], "Si143": [2.15, -0.09, 2.13], "Si147": [-2.71, -1.61, 0.29], "O194": [0.22, 0.26, -3.2], "O210": [-0.97, -1.98, -2.73], "O212": [3.09, 1.13, 1.61], "O199": [2.9, -1.47, 1.76], "O164": [1.34, 3.45, 0.66], "O203": [-2.44, -3.05, -0.4], "O169": [-2.92, -1.99, 1.85], "O215": [-3.91, -0.86, -0.49], "O168": [1.33, -3.86, 0.67], "O196": [-3.04, 2.15, 1.85], "Si133": [2.01, -4.42, -0.68]}, "PBEsol's initial-state changes of the near atoms' lines, with no hole, eV": {"Si126 2p": 0.32, "O208 1s": 0.09, "O172 1s": 0.11, "O204 1s": 0.13, "Si139 2p": 0.03, "Si143 2p": 0.02, "Si147 2p": 0.03, "O194 1s": 0.02, "O210 1s": 0.01, "O212 1s": 0.01, "O199 1s": 0.01, "O164 1s": 0.0, "O203 1s": 0.01, "O169 1s": 0.02, "O215 1s": 0.01, "O168 1s": 0.0, "O196 1s": 0.0}}], "agreement_of_the_functionals_on_the_changes": {"margin": 0.1, "all methods": {"on_each_atom's_sign": {"agree": 3, "disagree": 0, "too_close_to_tell": 2}, "on_each_pair's_order": {"agree": 9, "disagree": 0, "too_close_to_tell": 1}}, "r²SCAN against HSE06": {"on_each_atom's_sign": {"agree": 3, "disagree": 0, "too_close_to_tell": 2}, "on_each_pair's_order": {"agree": 9, "disagree": 0, "too_close_to_tell": 1}, "mean_difference": -0.02, "mean_absolute_difference_as_percent_of_the_mean_size": 1.6, "mean_absolute_difference_in_changes_between_atoms_as_percent_of_their_mean_size": 1.9}, "PBEsol against HSE06": {"on_each_atom's_sign": {"agree": 0, "disagree": 0, "too_close_to_tell": 2}, "on_each_pair's_order": {"agree": 0, "disagree": 0, "too_close_to_tell": 1}, "mean_difference": 0.0, "mean_absolute_difference_as_percent_of_the_mean_size": null, "mean_absolute_difference_in_changes_between_atoms_as_percent_of_their_mean_size": null}}, "median minutes for one hole on 32 CPUs, with each functional starting from the last one's orbitals": {"PBEsol": 3.5, "r²SCAN": 4.3, "HSE06": 15.8}, "run_times": ["single points of the ground state in VASP, in PBEsol, then r²SCAN, then HSE06, 3 runs (230 to 231 atoms): 1,434 to 2,839 s each on 32 vCPUs (AMD EPYC, Intel Xeon).", "single points with a core hole in VASP, in PBEsol, then r²SCAN, then HSE06, 15 runs (230 to 231 atoms): 803 to 3,207 s each on 32 vCPUs (AMD EPYC, Intel Xeon).", "single points with a core hole and no empty bands in VASP, from PBEsol's ground state, in PBEsol, then r²SCAN, 2 runs (230 atoms): 523 to 751 s each on 32 vCPUs (AMD EPYC).", "single points with a core hole in VASP, in PBEsol, then r²SCAN (230 atoms): 1,340 s on 32 vCPUs (AMD EPYC)."]}